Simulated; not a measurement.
{"formula": "Na2PbNpO6", "space_group": "P2_1/c", "property": "refractive index and optical absorption", "method": {"name": "r²SCAN by independent particles, moved to HSE06's gap, without excitons, local fields, phonons or spin–orbit coupling", "program": "dft", "known_error": "We have no test on magnets, and in our tests on 54 other crystals with direct gaps over 1.2 eV, it missed the refractive index measured below the gap by 3% on average."}, "notes": ["In a magnet one shift for all transitions is crude, and those within an ion's own shell, which colour many such crystals, are missing. With Pb and Np, spin–orbit coupling could lower the edge by anything from almost nothing to about 1.2 eV, and no value from this spectrum is corrected for that. If p, d or f levels of Pb and Np form a band edge, spin–orbit coupling mixes them, which can brighten a weak or forbidden transition, though not one that parity forbids, and can shrink the spread between polarisations. r²SCAN misplaces the f levels of Np, so the transitions from or to them are unreliable.", "Spin–orbit coupling, which is left out, splits a partly filled f shell, and may change the gap and this spectrum markedly.", "The onsets share the error of HSE06's gap. We have no test on such magnets, and in our tests on four magnetic dioxides of actinides HSE06 missed the measured gap by 0.3 eV on average.", "Coordinates of k are in the reciprocal axes of the conventional cell.", "The remaining notes are on the crystal's structure and ground state.", "A partly filled 5f shell has several states in r²SCAN, and a calculation can end in one that is up to 0.1 eV per atom above the lowest, with another gap and another ranking of the magnetic orders.", "The ground state's moments on neptunium are the spins alone, without the orbital moments that spin–orbit coupling brings. The real moments on neptunium, and their order, may be quite different, or they may vanish.", "r²SCAN puts the filled 5f levels of neptunium too high and the empty ones too low, so the real gap may be much wider than r²SCAN's, as it was by 1.5 to 2 eV in our tests of three dioxides.", "With spin–orbit coupling a gap in r²SCAN is usually too narrow, so it needn't be nearer the real one than the gap without.", "r²SCAN can choose the wrong magnetic order, or give one to a crystal that really has none."], "structure": {"cell": {"a": 5.667, "b": 5.808, "c": 9.89, "beta": 124.86}, "sites": [["Na", "4e", 0.2394, 0.0425, 0.7488], ["Pb", "2a", 0, 0, 0], ["Np", "2d", 0.5, 0, 0.5], ["O", "4e", 0.1546, 0.1947, 0.4498], ["O", "4e", 0.2565, 0.7094, 0.4459], ["O", "4e", 0.3566, 0.0352, 0.2564]], "relaxed_in": "r²SCAN", "starting_structure": "a calculated one from the Alexandria database"}, "values": {"refractive_index_at_long_wavelengths": 2.15, "electronic_permittivity": 4.64, "refractive_index_at_589_nm": 2.25, "birefringence_at_long_wavelengths": 0.006, "birefringence_at_589_nm": 0.004, "abbe_number": 16, "onset_of_direct_absorption_at_1_per_μm_eV": 3.5, "onset_above_band_gap_eV": 0.79, "onset_of_direct_absorption_at_10_per_μm_eV": 3.96, "direct_absorption_at_589_nm_per_μm": 0, "efficiency_of_an_ideal_solar_cell_0.5_μm_thick_by_direct_absorption_percent": 1.3}, "ground_state": {"method": "r²SCAN", "program": "dft", "energy_above_hull_meV_per_atom": 26, "magnetic_order": "antiferromagnetic"}, "notes_on_the_results": {"notes": ["Every transition is moved up by 1.35 eV, which makes the least direct gap 2.75 eV, as in HSE06. The band gap in HSE06 is 2.70 eV, and without phonons nothing is absorbed between the two.", "The transition across r²SCAN's least direct gap, at the zone-boundary point k = (0, 0.5, 0.5), is forbidden or nearly so: its Kane energy 2|p|²/m is under 0.01 eV. No transition at that point up to 3.0 eV higher has a mean Kane energy of 1 eV.", "Direct absorption that is under 1 per μm, but can still matter in a thick piece, begins at the least direct gap of 2.75 eV.", "Some polarisation reaches 1 per μm at 3.47 eV, and at 3.57 eV all of them do, a spread of 0.10 eV. The first polarisation lies nearly perpendicular to the ab plane and the last perpendicular to the bc plane, 63° apart.", "Up to 10 eV, the mean ε₂, smoothed by 0.1 eV, has peaks of 5.6 at 4.8 eV and 7.0 at 6.1 eV.", "Sunlight (AM1.5G) offers 4.0 mA/cm² above the band gap of 2.70 eV, of which a film 500 nm thick on a mirror, with no reflection at its front, absorbs 0.6. With only the radiative loss of a perfect absorber with that gap, a film's efficiency would be 1.3%."]}, "run_times": {"this_property": ["HSE06 single point with band energies, 2 runs (20 atoms, 36 k-points, bands at 6 k-points, spin-polarised): 9.2 to 10 min each on 16 vCPUs (Intel Xeon).", "PBEsol+U single point, 2 runs (20 atoms, 12 k-points, spin-polarised): 19 to 21 s each on 4 vCPUs (Intel Xeon).", "PBEsol+U search for the lowest filling of the orbitals (20 atoms, 12 k-points, spin-polarised, light settings): 16 s on 4 vCPUs (Intel Xeon).", "r²SCAN single point with independent-particle optics, 2 runs (20 atoms, 150 k-points, spin-polarised): 79 s (1 k-point for the optics, 50 empty bands) and 25 min (83 empty bands, k·p interpolation between the k-points) on 16 vCPUs (Intel Xeon).", "Together these used 12 vCPU-hours."]}}